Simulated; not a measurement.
{"material": "amorphous SiO₂/largely crystalline HfO₂ with an oxide layer of 75% Lu and 25% W", "family": "dipole layers between amorphous silica and largely crystalline hafnia", "design": {"dopant": "W", "codopant": "Lu", "share": 75}, "added_cations_1e14_per_cm2": {"Lu": 5.44, "W": 1.81}, "method": "Learned potentials made this structure. NEP89 quenched the two films, and PET-MAD relaxed them, and then, with every mass set to 25 u, melted the middle of the stack at 5000 K, held it at 3200 K for 4.5 ps, cooled it to 1400 K in 9 ps and then to 100 K, and relaxed it. r²SCAN at 500 eV (PAW, Γ point, dipole correction) then relaxed it for up to 12 steps, towards 0.12 eV/Å. Atoms tagged 0 stayed where the potentials put them, and those tagged 2 moved as one body. The undoped stacks' and crystalline oxides' values were calculated beforehand in the DFT code, with the same PAW files. A threshold shift is the vacuum step of a blank, which is the same stack with a layer of HfO₂, less this stack's.", "check_against_measurements": "This method missed its check: for six elements, differences between mean shifts were 0.32 V off, where 0.25 was allowed and predicting no change gives 0.44. That supports a large change's direction, and not its size. The other quantities are unchecked. No measured shift was compared for Lu. No measured shift was compared for W.", "limits": "There is no silicon channel, gate metal or fixed charge, and the layer was put at the interface by hand. The potentials have no explicit long-range electrostatics. PET-MAD's energies favour large dipoles more than r²SCAN's do, so it probably exaggerates differences between layers. The slab's free faces can set its gap. The melt's height is fixed by an assumed volume for each oxide, which the added thickness mostly repeats.", "note": "This is one small glass. Its step scatters from glass to glass by 0.6 to 1.2 V, depending on the layer, so only the mean of many is a prediction. A state's shares are as the DFT code divides it among the atoms, and another division would give other shares.", "zero_of_the_shifts": "The blank only adds HfO₂ to HfO₂, which should shift nothing, yet its vacuum step lies 0.26 ± 0.05 V from that of the stack with no layer, for an unknown cause. So the zero of these shifts is unsure by about that much, and those from the blank were mostly more negative than the measured ones. This layer's mean shift is negative from the blank and positive from the stack with no layer, so the calculation doesn't show which way it moves a threshold.", "threshold_shift_of_all_cells_V": {"mean": -0.104, "standard_error": 0.07, "cells": 127, "mean_from_the_stack_with_no_layer": 0.164}, "r2SCAN": {"vacuum_step_hafnia_less_silica_eV": -1.307, "slab_gap_eV": 3.093, "highest_filled_state_shares": {"Si": 0.0, "O": 0.9, "Hf": 0.04, "Lu": 0.06, "W": 0.0}, "lowest_empty_state_shares": {"Si": 0.02, "O": 0.38, "Hf": 0.0, "Lu": 0.03, "W": 0.56}, "threshold_shift_V": -0.089, "largest_force_left_eV_per_angstrom": 0.096, "dopants": {"Lu": {"effective_coordination_number": 5.08, "oxygen_bond_angstrom": 2.194, "share_of_its_oxygens_on_Si": 0.17, "share_of_its_oxygens_on_Hf": 0.66}, "W": {"effective_coordination_number": 4.74, "oxygen_bond_angstrom": 1.841, "share_of_its_oxygens_on_Si": 0.2, "share_of_its_oxygens_on_Hf": 0.2}}, "Si_O_Si_bridges": 44, "oxygens_on_one_Si": 8, "O_O_bonds": 0}, "structure_from_the_learned_potentials": {"cell_angstrom": [10.5, 10.5, 29.0], "elements": "Si O O Si O O O O O O O O O O Si O O O O Si O Si O Si O O O Si O O Si O Si Si O O O O O Si O O Si Si Si Si Si O O O O O O Si Si O O O Si Si Si Si O O O O O O Si Si O O O O Hf O O Hf Hf O O Hf O O O O O Hf Hf O O Hf Hf O O Hf O O O O O Hf O O O Hf Hf Hf O O Hf O O O Hf O O O O O O O O Hf O Hf Hf Hf Hf O O O O O O O O Hf Hf Hf Hf O O O O Lu O O Lu O O O W Lu O Lu O O Lu W O O O O O Lu O", "tags": "10011111001101001000000010101101100110010001010000011001001111001111100122122122222111111222112121112121222112121222112211221121211122121222111111111111111111111111111", "positions_angstrom": [[5.465, 5.283, 9.774], [6.033, 1.217, 6.152], [3.886, 8.082, 8.468], [3.583, 4.565, 12.232], [8.008, 3.118, 11.612], [1.362, 7.879, 9.52], [10.249, 0.54, 9.593], [6.35, 3.975, 9.916], [4.447, 2.524, 7.879], [1.002, 2.716, 5.115], [4.924, 8.516, 13.613], [6.798, 1.518, 10.014], [8.086, 0.843, 7.838], [0.595, 6.652, 11.695], [3.244, 1.565, 8.408], [6.092, 9.52, 7.684], [1.688, 0.685, 11.677], [9.304, 9.105, 7.887], [6.905, 5.936, 5.881], [1.547, 9.244, 5.719], [5.449, 5.414, 8.131], [9.769, 4.477, 8.348], [0.288, 3.91, 7.248], [2.596, 6.413, 5.842], [2.86, 5.702, 13.079], [10.462, 9.365, 5.44], [7.316, 8.117, 12.37], [6.982, 0.121, 6.854], [2.599, 3.274, 12.012], [4.15, 5.017, 10.736], [2.14, 1.703, 5.73], [6.22, 6.542, 10.502], [7.225, 6.584, 11.786], [4.805, 9.402, 8.655], [7.857, 9.764, 5.786], [8.788, 3.313, 9.061], [2.586, 8.46, 11.732], [8.753, 5.523, 7.658], [1.642, 5.239, 5.244], [2.898, 1.781, 11.502], [5.622, 3.816, 5.979], [9.032, 7.354, 5.823], [8.516, 5.862, 6.094], [9.375, 2.888, 12.411], [4.952, 2.414, 6.328], [0.168, 0.322, 11.17], [9.152, 8.893, 6.252], [4.192, 6.049, 5.822], [2.104, 0.169, 5.178], [2.278, 7.878, 5.137], [9.487, 4.816, 5.233], [2.979, 1.95, 9.911], [8.031, 9.788, 10.052], [5.515, 5.344, 6.495], [2.284, 7.912, 8.219], [5.385, 9.709, 10.163], [2.138, 6.531, 7.397], [2.01, 1.713, 7.366], [8.96, 10.356, 8.841], [1.196, 8.046, 11.125], [10.157, 5.478, 11.134], [7.546, 2.964, 10.075], [3.814, 0.082, 8.246], [1.738, 9.137, 7.322], [0.033, 5.179, 9.584], [0.074, 9.231, 11.466], [6.733, 5.771, 13.092], [6.778, 0.116, 12.274], [6.716, 0.03, 10.64], [0.465, 4.179, 5.658], [3.65, 2.209, 5.38], [9.726, 8.616, 16.961], [7.352, 10.067, 23.818], [2.105, 3.056, 23.836], [7.076, 8.271, 19.608], [2.105, 10.06, 23.824], [4.548, 6.552, 23.885], [2.168, 4.926, 19.691], [5.977, 3.056, 22.344], [9.792, 3.059, 23.882], [7.352, 3.063, 23.812], [0.732, 10.061, 22.352], [9.794, 6.563, 23.876], [9.099, 3.018, 13.979], [4.691, 3.942, 13.326], [6.757, 6.228, 16.11], [3.852, 2.377, 16.598], [2.252, 1.152, 19.797], [7.301, 4.921, 19.741], [2.104, 6.563, 23.834], [4.548, 3.05, 23.88], [0.734, 3.062, 22.361], [1.848, 1.852, 16.077], [8.213, 0.768, 16.237], [10.117, 4.81, 22.066], [8.393, 2.775, 15.736], [2.141, 8.308, 21.872], [6.26, 10.037, 20.301], [9.134, 1.562, 18.937], [3.47, 10.236, 19.386], [7.389, 8.31, 21.867], [10.312, 3.281, 18.418], [10.115, 8.312, 22.06], [6.377, 2.985, 20.086], [2.144, 4.813, 21.879], [8.647, 8.311, 23.449], [3.396, 1.303, 23.457], [7.342, 1.14, 19.718], [6.096, 6.585, 20.255], [7.39, 4.818, 21.863], [5.043, 6.415, 17.581], [4.548, 10.053, 23.882], [8.87, 4.303, 16.929], [9.794, 10.061, 23.875], [8.644, 1.311, 23.446], [7.388, 1.311, 21.86], [6.135, 1.282, 18.06], [5.805, 8.267, 17.955], [10.116, 1.314, 22.062], [4.861, 1.304, 22.061], [8.035, 9.819, 18.513], [1.244, 4.59, 17.977], [4.866, 4.807, 22.069], [3.396, 8.302, 23.458], [9.045, 4.213, 19.602], [5.814, 5.138, 14.693], [8.644, 4.81, 23.449], [4.925, 2.866, 18.199], [5.978, 10.056, 22.35], [2.023, 8.367, 14.697], [1.139, 6.542, 20.236], [3.474, 2.99, 19.473], [2.14, 1.315, 21.872], [4.864, 8.304, 22.067], [0.959, 3.129, 20.21], [7.354, 6.562, 23.828], [1.245, 1.45, 18.098], [0.735, 6.561, 22.357], [5.983, 6.557, 22.355], [3.4, 4.804, 23.462], [9.726, 0.239, 17.453], [1.811, 3.518, 15.106], [0.947, 10.065, 20.209], [5.868, 4.668, 18.169], [0.328, 6.662, 15.769], [8.787, 6.458, 16.794], [0.784, 10.304, 16.091], [3.554, 6.25, 18.892], [4.598, 2.007, 14.393], [4.151, 5.796, 15.858], [10.221, 2.181, 16.504], [5.813, 0.241, 14.752], [6.501, 9.293, 13.619], [2.338, 8.423, 19.716], [10.369, 4.1, 11.978], [3.081, 9.69, 13.257], [8.636, 6.012, 11.267], [9.813, 1.352, 12.077], [2.119, 5.516, 14.994], [0.974, 8.408, 16.169], [2.826, 0.811, 14.702], [6.403, 3.324, 15.338], [4.074, 1.093, 12.369], [2.058, 8.177, 17.524], [7.426, 8.778, 15.053], [6.537, 10.043, 16.774], [8.14, 6.702, 18.782]]}, "structure_after_r2SCAN": {"cell_angstrom": [10.5, 10.5, 29.0], "elements": "Si O O Si O O O O O O O O O O Si O O O O Si O Si O Si O O O Si O O Si O Si Si O O O O O Si O O Si Si Si Si Si O O O O O O Si Si O O O Si Si Si Si O O O O O O Si Si O O O O Hf O O Hf Hf O O Hf O O O O O Hf Hf O O Hf Hf O O Hf O O O O O Hf O O O Hf Hf Hf O O Hf O O O Hf O O O O O O O O Hf O Hf Hf Hf Hf O O O O O O O O Hf Hf Hf Hf O O O O Lu O O Lu O O O W Lu O Lu O O Lu W O O O O O Lu O", "tags": "10011111001101001000000010101101100110010001010000011001001111001111100122122122222111111222112121112121222112121222112211221121211122121222111111111111111111111111111", "positions_angstrom": [[5.487, 5.316, 9.762], [6.033, 1.217, 6.152], [3.886, 8.082, 8.468], [3.643, 4.571, 12.2], [8.04, 3.034, 11.591], [1.324, 7.88, 9.491], [10.286, 0.523, 9.59], [6.407, 4.04, 9.952], [4.447, 2.524, 7.879], [1.002, 2.716, 5.115], [5.099, 8.452, 13.518], [6.748, 1.548, 9.963], [8.086, 0.843, 7.838], [0.635, 6.643, 11.684], [3.244, 1.565, 8.408], [6.092, 9.52, 7.684], [1.771, 0.675, 11.648], [9.304, 9.105, 7.887], [6.905, 5.936, 5.881], [1.547, 9.244, 5.719], [5.449, 5.414, 8.131], [9.769, 4.477, 8.348], [0.288, 3.91, 7.248], [2.596, 6.413, 5.842], [2.963, 5.701, 13.088], [10.462, 9.365, 5.44], [7.48, 8.129, 12.243], [6.982, 0.121, 6.854], [2.649, 3.287, 11.998], [4.171, 5.047, 10.704], [2.14, 1.703, 5.73], [6.248, 6.601, 10.436], [7.308, 6.602, 11.67], [4.805, 9.402, 8.655], [7.857, 9.764, 5.786], [8.806, 3.312, 9.06], [2.669, 8.431, 11.605], [8.753, 5.523, 7.658], [1.642, 5.239, 5.244], [2.949, 1.808, 11.464], [5.622, 3.816, 5.979], [9.032, 7.354, 5.823], [8.516, 5.862, 6.094], [9.443, 2.884, 12.343], [4.952, 2.414, 6.328], [0.242, 0.311, 11.162], [9.152, 8.893, 6.252], [4.192, 6.049, 5.822], [2.104, 0.169, 5.178], [2.278, 7.878, 5.137], [9.487, 4.816, 5.233], [2.937, 1.998, 9.879], [8.039, 9.826, 10.033], [5.515, 5.344, 6.495], [2.284, 7.912, 8.219], [5.391, 9.708, 10.161], [2.138, 6.531, 7.397], [2.01, 1.713, 7.366], [8.983, 10.367, 8.831], [1.234, 8.034, 11.101], [10.22, 5.479, 11.064], [7.552, 2.967, 10.059], [3.814, 0.082, 8.246], [1.738, 9.137, 7.322], [0.103, 5.194, 9.52], [0.141, 9.229, 11.485], [6.839, 5.781, 12.971], [6.844, 0.139, 12.227], [6.716, 0.063, 10.598], [0.465, 4.179, 5.658], [3.65, 2.209, 5.38], [9.911, 8.648, 16.76], [7.627, 10.082, 23.597], [2.379, 3.071, 23.614], [7.344, 8.291, 19.417], [2.38, 10.075, 23.602], [4.823, 6.568, 23.663], [2.426, 4.95, 19.474], [6.252, 3.071, 22.123], [10.067, 3.075, 23.66], [7.627, 3.078, 23.59], [1.007, 10.076, 22.13], [10.068, 6.578, 23.654], [9.192, 3.106, 13.898], [4.81, 3.935, 13.21], [6.903, 6.236, 15.922], [4.031, 2.364, 16.427], [2.509, 1.17, 19.574], [7.564, 4.932, 19.524], [2.379, 6.578, 23.613], [4.823, 3.066, 23.658], [1.009, 3.077, 22.139], [2.045, 1.807, 15.897], [8.426, 0.775, 16.066], [10.392, 4.826, 21.845], [8.547, 2.793, 15.654], [2.416, 8.323, 21.651], [6.497, 10.054, 20.085], [9.35, 1.629, 18.735], [3.713, 10.257, 19.115], [7.664, 8.325, 21.646], [10.558, 3.327, 18.219], [10.39, 8.327, 21.839], [6.636, 3.008, 19.881], [2.418, 4.828, 21.658], [8.922, 8.326, 23.228], [3.671, 1.318, 23.236], [7.576, 1.164, 19.52], [6.361, 6.6, 20.036], [7.665, 4.833, 21.641], [5.296, 6.439, 17.419], [4.822, 10.068, 23.661], [9.05, 4.356, 16.78], [10.068, 10.076, 23.653], [8.918, 1.326, 23.224], [7.662, 1.326, 21.639], [6.387, 1.327, 17.85], [6.05, 8.295, 17.783], [10.391, 1.329, 21.84], [5.136, 1.319, 21.839], [8.302, 9.855, 18.362], [1.548, 4.585, 17.721], [5.141, 4.822, 21.848], [3.671, 8.318, 23.236], [9.324, 4.276, 19.411], [5.936, 5.114, 14.563], [8.919, 4.826, 23.228], [5.161, 2.886, 17.974], [6.253, 10.072, 22.128], [2.165, 8.43, 14.486], [1.39, 6.551, 20.012], [3.738, 2.992, 19.276], [2.415, 1.33, 21.651], [5.139, 8.32, 21.845], [1.218, 3.154, 19.986], [7.629, 6.577, 23.607], [1.442, 1.438, 17.91], [1.01, 6.576, 22.136], [6.258, 6.572, 22.133], [3.674, 4.819, 23.241], [9.943, 0.274, 17.285], [1.991, 3.436, 14.883], [1.215, 10.071, 19.995], [6.096, 4.679, 17.98], [0.49, 6.685, 15.581], [8.946, 6.518, 16.54], [0.962, 10.328, 15.9], [3.808, 6.287, 18.735], [4.786, 1.98, 14.256], [4.326, 5.744, 15.771], [10.418, 2.226, 16.33], [5.963, 0.194, 14.66], [6.668, 9.252, 13.52], [2.605, 8.434, 19.483], [10.42, 4.076, 11.854], [3.294, 9.666, 13.083], [8.691, 5.992, 11.131], [9.907, 1.344, 12.083], [2.262, 5.428, 15.028], [1.149, 8.436, 15.963], [3.04, 0.754, 14.556], [6.538, 3.314, 15.243], [4.198, 1.129, 12.219], [2.278, 8.176, 17.287], [7.616, 8.745, 14.947], [6.753, 10.054, 16.622], [8.372, 6.726, 18.548]]}, "run_times": ["melt and quench of 2 cells with the learned potential PET-MAD, 64 runs (167 atoms): 3,317 to 6,830 s each on 4 vCPUs (AMD EPYC).", "r²SCAN relaxation, 128 runs (167 atoms): 148 to 882 s each on 16 vCPUs (AMD EPYC, Intel Xeon).", "HSE06 single point, 4 runs (167 atoms): 535 to 853 s each on 16 vCPUs (AMD EPYC, Intel Xeon)."]}